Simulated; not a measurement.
{"formula": "La6Si2Bi", "space_group": "Immm", "property": "Bader charges", "method": {"name": "r²SCAN, with Bader's analysis of the density", "program": "our DFT code", "known_error": "In our tests on over 100 crystals, our DFT code's and VASP's mean charges of an element differed by 0.01 e in the median, and by about 0.3 e at most, in perchlorates, where our DFT code's match a calculation with all the electrons."}, "notes": ["Sites are numbered by element in the order of the structure's list, and are given only where an element's atoms differ by 0.05 e or more.", "A Bader charge is not an oxidation state: in a salt it's usually smaller, and in an alloy it also counts how the atoms share the space.", "Our own script averages the atoms' charges, and gives any maximum of the density on a bond between two like atoms of a non-metal or metalloid to those atoms.", "Electrons between the atoms, as in an electride, count as an atom's unless the density has a maximum there.", "The values leave out spin–orbit coupling."], "caution": "The crystal's structure or ground state is in some doubt; see the notes after the results.", "values": {"mean_charges_e": {"La": 0.83, "Si": -1.58, "Bi": -1.8}, "charges_of_unlike_sites_e": {"La1": 0.69, "La2": 0.87, "La3": 0.92, "Si1": -1.54, "Si2": -1.63}, "mean_basin_volumes_Å3": {"La": 29.9, "Si": 28.8, "Bi": 45.4}}, "structure": {"cell": {"a": 9.891, "b": 10.285, "c": 11.105}, "sites": [["La", "8l", 0, 0.2888, 0.2387], ["La", "8m", 0.2071, 0, 0.1834], ["La", "8n", 0.2799, 0.3059, 0], ["Si", "4g", 0, 0.1177, 0], ["Si", "4i", 0, 0, 0.3909], ["Bi", "2b", 0, 0.5, 0.5], ["Bi", "2d", 0.5, 0, 0.5]], "relaxed_in": "r²SCAN", "starting_structure": "a calculated one from the Alexandria database"}, "ground_state": {"method": "r²SCAN", "program": "our DFT code", "energy_above_hull_meV_per_atom": 47, "magnetic_order": "ferromagnetic", "kind_of_order_is_decided_in_this_method": false}, "notes_on_the_results": {"notes": ["The remaining notes are on the crystal's structure and ground state.", "The magnetic order is undecided, since the lowest states are too close to rank with confidence. DFT often gives a metal weak moments that the real one lacks, so this one's may not be real."]}, "run_times": {"this_property": ["Our DFT code, r²SCAN single point with Bader charges, 2 runs (18 atoms, 192 k-points, spin-polarised): 1.7 to 2.5 min each on 16 vCPUs (AMD EPYC)."]}}